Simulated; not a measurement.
{"formula": "Gd2AuGe", "space_group": "Amm2", "property": "orbital make-up of the electronic states", "method": {"name": "r²SCAN, with Löwdin's projections of the states", "program": "our DFT code", "known_error": "In our tests on 61 crystals, our DFT code and VASP agreed within 0.05 eV on a centre and 1 point on a share nine times in ten, but another choice of orbitals often changes a share by 10 to 60% of itself, and typically moves a centre by 0.1 eV, or by 0.3 for an early metal's d and 0.7 for a metal's p."}, "notes": ["Our DFT code projects the states on free atoms' orbitals, made orthogonal by Löwdin's method, and our own script averages over energy, so counts and shares are approximate.", "A shell's centre is the mean energy of the middle 80% of its filled states, over all its element's atoms, and its marks are the means around their 10% and 90% points. Its count includes its share of the bonds, so a formally empty shell has one too.", "r²SCAN puts Gd's filled 4f states about 3 eV too high, and its empty ones too low.", "Energies are from the Fermi level, and states are counted down to −12 eV, or −17 for Gd 5d, Ge 4s and Ge 4p. A shell may have gaps between its marks, so its centre is a mean and needn't be a level. Weight in a distant band can pull a mark far out, and the centre too.", "Densities of states are of both spins, and are converged to about 5%, except beside narrow peaks and in dips. Those at the Fermi level are averaged over about 0.1 eV, so beside a steep edge they take in its tail.", "The rest of the states lies in shells that aren't named, such as most elements' outer s, or in no orbital, as between the atoms. Most metals' empty p shells aren't projected on, so their neighbours' counts and shares take in part of that weight.", "The d shell of Gd is wide enough to take in part of the neighbours' states, so its weight in the filled states and at the Fermi level can be too high.", "These states are calculated without spin–orbit coupling, which would split Au 5d and Gd 4f.", "The remaining notes are on the crystal's structure and ground state.", "r²SCAN can choose the wrong magnetic order in a metal."], "structure": {"cell": {"a": 4.293, "b": 4.115, "c": 11.041}, "sites": [["Gd", "2a", 0, 0, 0], ["Gd", "2b", 0.5, 0, 0.2774], ["Au", "2a", 0, 0, 0.7216], ["Ge", "2b", 0.5, 0, 0.5547]], "relaxed_in": "r²SCAN", "starting_structure": "a calculated one from the Open Quantum Materials Database"}, "values": {"filled_shells": {"Gd 5d": {"electrons_per_atom": 2.0, "centre_eV": -2.3, "lower_mark_eV": -6.4, "upper_mark_eV": -0.4}, "Gd 4f": {"electrons_per_atom": 7.1, "centre_eV": -5.53, "lower_mark_eV": -5.7, "upper_mark_eV": -5.3}, "Au 5d": {"electrons_per_atom": 9.5, "centre_eV": -5.15, "lower_mark_eV": -5.7, "upper_mark_eV": -4.5}, "Ge 4s": {"electrons_per_atom": 1.4, "centre_eV": -8.35, "lower_mark_eV": -9.2, "upper_mark_eV": -4.3}, "Ge 4p": {"electrons_per_atom": 3.2, "centre_eV": -2.02, "lower_mark_eV": -5.1, "upper_mark_eV": -0.7}}, "states_at_the_fermi_level_per_eV_per_atom": 0.56, "mean_states_per_eV_per_atom_in_ranges_from_the_fermi_level": {"−1.5 to 0 eV": 0.71, "−0.3 to 0 eV": 0.46, "0 to 0.3 eV": 0.64, "0 to 1.5 eV": 1.01}, "shares_at_the_fermi_level_percent": {"Gd 5d": 72, "Ge 4p": 8, "Au 5d": 5, "Gd 4f": 2, "the rest": 13}, "states_at_the_fermi_level_per_eV_per_atom_of_its_element": {"Gd 5d": 0.81, "Gd 4f": 0.017, "Au 5d": 0.1, "Ge 4s": 0.006, "Ge 4p": 0.18}}, "ground_state": {"method": "r²SCAN", "program": "our DFT code", "energy_above_hull_meV_per_atom": 1, "magnetic_order": "ferromagnetic"}, "notes_on_the_results": {"notes": ["Within 1.5 eV of the Fermi level the density of states, per eV and atom and averaged over about 0.1 eV, is highest (6.55) at the upper end of that range. Within 1.5 eV of the Fermi level it is lowest (0.41) at −0.30 eV."]}, "run_times": {"this_property": ["Our DFT code, r²SCAN single point with density of states (4 atoms, 648 k-points, 4,335-point k-mesh for the density of states, spin-polarised): 1.7 min on 16 vCPUs (Intel Xeon)."]}}